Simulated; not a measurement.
{"formula": "La3Cu9Zn2", "space_group": "Immm", "property": "Bader charges", "method": {"name": "r²SCAN, with Bader's analysis of the density", "program": "our DFT code", "known_error": "In our tests on over 100 crystals, our DFT code's and VASP's mean charges of an element differed by 0.01 e in the median, and by about 0.3 e at most, in perchlorates, where our DFT code's match a calculation with all the electrons."}, "notes": ["Sites are numbered by element in the order of the structure's list, and are given only where an element's atoms differ by 0.05 e or more.", "A Bader charge is not an oxidation state: in a salt it's usually smaller, and in an alloy it also counts how the atoms share the space.", "Our own script averages the atoms' charges, and gives any maximum of the density on a bond between two like atoms of a non-metal or metalloid to those atoms.", "Electrons between the atoms, as in an electride, count as an atom's unless the density has a maximum there."], "values": {"mean_charges_e": {"La": 1.42, "Cu": -0.46, "Zn": -0.06}, "charges_of_unlike_sites_e": {"La1": 1.46, "La2": 1.39, "Cu1": -0.36, "Cu2": -0.43, "Cu3": -0.51}, "mean_basin_volumes_Å3": {"La": 21.2, "Cu": 16.3, "Zn": 15.3}}, "structure": {"cell": {"a": 4.264, "b": 8.856, "c": 12.755}, "sites": [["La", "2a", 0, 0, 0], ["La", "4i", 0, 0, 0.2979], ["Cu", "2d", 0.5, 0, 0.5], ["Cu", "8l", 0, 0.2841, 0.1204], ["Cu", "8l", 0, 0.3506, 0.3308], ["Zn", "4h", 0, 0.2012, 0.5]], "relaxed_in": "r²SCAN", "starting_structure": "a calculated one from the Alexandria database"}, "ground_state": {"method": "r²SCAN", "program": "our DFT code", "energy_above_hull_meV_per_atom": 33, "magnetic_order": "none"}, "run_times": {"this_property": ["Our DFT code, r²SCAN single point with Bader charges (14 atoms, 400 k-points): 19 s on 16 vCPUs (AMD EPYC)."]}}